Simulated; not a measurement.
{"formula": "SrCr3(P2O7)2", "space_group": "P2_1/c", "property": "relaxed structure and formation energy", "method": {"name": "r²SCAN+U (U = 1 eV on Cr)", "program": "dft", "known_error": "On oxides and halides with a U in our tests, it missed measured formation enthalpies by 0.03 eV per atom and volumes by 1% on average. Its competing phases and elements may have used any of our builds. Put on one zero, their energies agreed within 0.13 meV per atom in nine of ten, but about one magnetic run in fifty ended in another state."}, "notes": ["A learned potential took the relaxation's first steps, and DFT finished it. No distortion of lower symmetry was looked for, except any that an order of spins or orbitals brings, so the crystal may be unstable against one.", "The hull is built from a list of measured and predicted phases of these elements, in the same method. Most of those were relaxed by a learned potential and then loosely by DFT, which in a few left the potential's cell as it was.", "The energies of the metals with a U, and of O₂, F₂ and Cl₂, each have a shift that is fitted to measured formation enthalpies.", "A label such as Cr1 counts that element's sites, in the structure's order.", "The formation energy is relative to fcc Sr (ferromagnetic in r²SCAN, unlike the real metal; the moments lower that metal by about 8 meV per Sr atom), Cr's fitted energy, black P (measured enthalpies usually start from red P or else from white P, which lies higher) and O₂'s fitted energy.", "Our list of phases has no other structure of this formula, so none was compared.", "Its gap is called direct or indirect in the zone of the magnetic cell, which is twice as large as the crystal's primitive cell and folds its bands.", "In our tests on oxides, the gap in r²SCAN with a U missed measured ones by 0.5 eV on average, and was about as often too wide as too narrow.", "r²SCAN+U can choose the wrong magnetic order, or give one to a crystal that really has none."], "caution": "Some of these results are doubtful; see the notes after them.", "values": {"formation_energy_eV_per_atom": -2.518, "energy_above_hull_meV_per_atom": 42, "band_gap_eV": 1.93, "gap_is_direct": true, "least_direct_gap_eV": 1.93, "density_g_per_cm3": 3.6, "volume_Å3_per_atom": 12.41, "magnetic_order": "antiferromagnetic", "kind_of_order_is_decided_in_this_method": true, "net_moment_μB_per_formula_unit": 0.0, "dimensions_of_bonding": 3, "is_polar": false, "nearest_neighbours_Å": {"P–O": 1.51, "Cr–O": 2.04, "Sr–O": 2.58}, "neighbours": {"Sr": "8 O at 2.58 to 3.02 Å [2 more O at 3.39 Å]", "Cr1": "6 O (2 at 2.05, 2 at 2.07 and 2 at 2.38 Å) [CrO₆ octahedron, uneven bonds, angles 84 to 96°]", "Cr2": "6 O (4 at 2.04 to 2.07 and 2 at 2.41 to 2.63 Å) [CrO₆ octahedron, uneven bonds, angles 78 to 105°]", "P1 and P2": "4 O at 1.51 to 1.61 Å", "O1 and O2": "1 P at 1.51 to 1.52 Å, 1 Cr at 2.05 to 2.07 Å (P–O–Cr 123 to 125°) and 1 Sr at 2.75 to 3.02 Å", "O3": "2 P at 1.61 Å (137° apart)", "O4": "1 P at 1.54 Å, 2 Cr at 2.07 and 2.63 Å and 1 Sr at 2.61 Å", "O5": "1 P at 1.52 Å, 1 Cr at 2.05 Å (P–O–Cr 126°) and 1 Sr at 2.58 Å", "O6 and O7": "1 P at 1.51 to 1.52 Å and 2 Cr (1 at 2.04 and 1 at 2.38 to 2.41 Å)"}, "shortest_distances_of_other_pairs_Å": {"Sr–P": 3.26, "Cr–Cr": 3.37, "Sr–Cr": 3.71}, "lowest_mixture_of_other_formulas": [{"formula": "SrCr2(P2O7)2", "space_group": "P-1", "share_of_atoms": 0.764, "formation_energy_eV_per_atom": -2.654, "structure_is_by_analogy": true}, {"formula": "Cr2O3", "space_group": "R-3c", "share_of_atoms": 0.159, "formation_energy_eV_per_atom": -2.375, "structure_is_from": "the Materials Project"}, {"formula": "Sr2P2O7", "space_group": "Pnma", "share_of_atoms": 0.05, "formation_energy_eV_per_atom": -3.117, "structure_is_from": "the Materials Project"}, {"formula": "P", "share_of_atoms": 0.027}], "energy_above_that_mixture_meV_per_atom": 42}, "structure": {"cell": {"a": 7.429, "b": 8.142, "c": 9.683, "beta": 111.21}, "sites": [["Sr", "2a", 0, 0, 0], ["Cr", "2b", 0.5, 0, 0], ["Cr", "4e", 0.3067, 0.1213, 0.4766], ["P", "4e", 0.1097, 0.0286, 0.7035], ["P", "4e", 0.4, 0.7219, 0.1944], ["O", "4e", 0.0931, 0.491, 0.8013], ["O", "4e", 0.1214, 0.1492, 0.588], ["O", "4e", 0.1918, 0.6458, 0.1757], ["O", "4e", 0.231, 0.0822, 0.8622], ["O", "4e", 0.3451, 0.6175, 0.6086], ["O", "4e", 0.4949, 0.6014, 0.1225], ["O", "4e", 0.5037, 0.7391, 0.3598]], "relaxed_in": "r²SCAN+U (U = 1 eV on Cr)", "before_relaxation": {"source": "a guess, made by putting other elements into a known structure and scaling its cell", "space_group": "P2_1/c", "cell": {"a": 7.551, "b": 7.996, "c": 9.563, "beta": 110.03}, "sites": [["Sr", "2a", 0, 0, 0], ["Cr", "2b", 0.5, 0, 0], ["Cr", "4e", 0.3101, 0.1298, 0.4766], ["P", "4e", 0.0954, 0.0565, 0.703], ["P", "4e", 0.383, 0.7052, 0.1934], ["O", "4e", 0.1069, 0.5132, 0.8116], ["O", "4e", 0.1234, 0.1834, 0.5922], ["O", "4e", 0.1824, 0.6204, 0.1735], ["O", "4e", 0.2026, 0.1046, 0.8669], ["O", "4e", 0.3301, 0.6266, 0.6128], ["O", "4e", 0.4853, 0.5897, 0.1192], ["O", "4e", 0.4856, 0.7123, 0.3641]]}}, "notes_on_the_results": {"notes": ["Through its 8 O, Sr shares edges with 4 Cr and 2 P, and corners with 2 Cr and 4 P. Through its 6 O, Cr1 shares edges with 2 Sr and 2 Cr, and corners with 6 P. Through its 6 O, Cr2 shares edges with 1 Sr and 2 Cr, and corners with 1 Sr and 6 P. Through its 4 O, P1 shares an edge with 1 Sr, and corners with 1 Sr, 4 Cr and 1 P (P–O–P 137°). Through its 4 O, P2 shares corners with 1 Sr, 5 Cr and 1 P (P–O–P 137°).", "Occupations of the d shells' natural orbitals, out of 1 for each spin, with U = 1 eV on Cr: Cr1, majority 0.99 × 3, 0.97, 0.20 and minority 0.15, 0.08, 0.05, 0.04, 0.03; Cr2, majority 0.99 × 2, 0.98, 0.96, 0.20 and minority 0.15, 0.07, 0.05, 0.03 × 2.", "The electrons with a U may settle in several states, and this is the lowest that a search found in this cell."]}, "run_times": {"relaxation_and_ground_state": ["The learned potential PET-OMat, first guess at the structure, which DFT may not use (44 atoms): 14 s on 4 vCPUs (AMD EPYC).", "r²SCAN+U single point, 28 runs (spin-polarised): from 17 s (44 atoms, 3×3×3 k-mesh, light settings) to 1.8 min (88 atoms, 36 k-points) on 16 vCPUs (AMD EPYC), summing to 17 min.", "r²SCAN+U search for the lowest filling of the orbitals (44 atoms, 6 k-points, spin-polarised, light settings): 2.6 min on 4 vCPUs (AMD EPYC).", "r²SCAN+U search for the lowest filling of the orbitals (88 atoms, 3 k-points, spin-polarised, light settings): 48 s on 16 vCPUs (AMD EPYC).", "r²SCAN+U relaxation (44 atoms, 3×3×3 k-mesh, spin-polarised, 13 steps): 91 s on 16 vCPUs (AMD EPYC).", "r²SCAN+U single point with band energies, 2 runs (88 atoms, 36 k-points, spin-polarised): 3.0 min (bands at 19 k-points) and 6.5 min (bands at 49 k-points) on 16 vCPUs (AMD EPYC).", "Together these used 7.8 vCPU-hours."]}}